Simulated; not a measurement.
{"property": "hyperfine couplings of a paramagnetic defect, as ESR and ENDOR would see them", "host": "tetragonal SrTiO₃", "formula": "SrTiO3", "defect": "Ru on a site of Ti", "symbol": "Ru_Ti", "charge": 0, "spin_S": "1", "method": "Every coupling is calculated by DFT, and not measured, in the plane-wave PAW program VASP 6.6.1 (a patched build), with the tensors as in Szász, Hornos, Marsman and Gali (Phys. Rev. B 88, 075202). Each is under its method's name: the screened hybrid HSE06; DD-PBE0, an unscreened hybrid with a share of 1/ε∞ = 0.177 of exact exchange (with ε∞ from r²SCAN in our DFT code); the meta-GGA r²SCAN; or the GGA PBEsol. With less exact exchange a trapped carrier tends to spread further. The cell has 130 sites, on r²SCAN's lattice from our DFT code, with the Γ point alone, a cutoff of 400 eV and the PAW files O, Ru_sv_GW, Sr_sv_GW and Ti_sv. The starting structure and the spin came from an earlier search over sites, shapes and spins, in r²SCAN and HSE06 in our DFT code. HSE06 relaxed it at that spin, aiming at forces under 0.05 eV/Å. Each method was then made self-consistent at that one structure and spin, from HSE06's orbitals. The contact term includes VASP's perturbative term for the core's polarisation at O, Ru and Ti, which VASP finds with a GGA's potential in every method. It leaves out the frozen core's polarisation at Sr. No zero-field splitting is given, since this method can't give one for spins on heavier atoms or on separate anions. The calculation is scalar-relativistic, with no spin–orbit coupling, and so has no g shift and no orbital term. It has no vibrations either. Nuclear spins, moments and abundances are from EasySpin's table, after Stone (IAEA INDC(NDS)-0658 and 0650).", "lab_check": "For transition-metal guests' own nuclei, the method missed its check against 28 measured couplings: HSE06's median error in a coupling's size was 39%, with 8 within 30%. DD-PBE0's was 39%, r²SCAN's 51% and PBEsol's 48%. Even the 16 d³ and d⁵ ions of V to Fe, which have little orbital moment, were all too small in size in HSE06, by 30 to 57%. The 5 d⁷ and d⁸ ions of Co, Ni and Cu, whose orbital term is left out, were all too large, by 15 to 216%. For nuclei other than transition-metal guests' own, the method passed its check against 73 measured couplings of 45 centres: HSE06's median error in a coupling's size was 7%, with 65 within 30%. DD-PBE0's was 7%, r²SCAN's 10% and PBEsol's 19%. HSE06's median error in 16 measured quadrupole couplings' sizes was 8%, and 58 of 71 centres had the point group of their source's model. Signs weren't checked, and many of the measured values were read from abstracts or from others' tables. Another 8 measured centres have no finished calculation.", "known_error": "In tests in HSE06 on a few centres, the largest coupling of the atom with the most spin changed by up to 7% in a cell twice as large (5 centres, in SiC, AlN, Si₃N₄ and HfO₂), by up to 3% with a higher cutoff and finer grids (9 centres), and by under 1% when relaxed further (10). In the first two of those tests, weaker couplings changed by up to 11% and 6%. All of those were at the Γ point. For five more centres in smaller cells of InGaZnO₄, In₂O₃ and ZnO, three of them at a mean-value point, the higher cutoff and finer grids changed none by over 4%. In narrower gaps the spin reaches further, and the errors are larger: for Se⁺ in Si, in PBEsol, 512 sites on a mesh changed the nearest Si's coupling by about 20%, and a weaker one by over a factor of two. Each PAW file was tested on a few small radicals or free ions, against all-electron X2C in PySCF in the same functional, with the coupling's operator by our own code. Each isotope below has VASP's error in a for the worst test with s-like spin, and for the worst with pure p or d spin, whose a comes from polarisation alone, where there was such a test. Those errors are percentages of the all-electron HSE06 value, and a positive one lies on the side away from zero. With p or d spin, much of r²SCAN's and PBEsol's difference from HSE06 in a is this error in the core's treatment, so b and the atoms' spins compare the functionals more fairly. The field gradients weren't tested in that way. Quadrupole couplings of B, Zn, Ga, Ge and In may be somewhat off. Searching 47 defects again, with three times the random moves, found a state that was over 0.1 eV lower at 5 of their 154 stable charges (3%), all in oxides.", "definitions": "Couplings are for H = S·A·I, with the state's whole spin S, and include the sign of the isotope's magnetic moment. The isotropic part a is the contact term. The axial part b is half of the dipolar principal value of largest size, so an axial tensor has a + 2b along its axis and a − b across it. At g = 2, 28.0 MHz splits a line by 1 mT. Vzz is the electric field gradient's principal value of largest size, and η is |Vxx − Vyy|/|Vzz|. In the methods other than HSE06, b and Vzz are from the principal values whose axes lie nearest to HSE06's. An atom's spin is the net spin, in electrons, of all the space that is nearer to it than to any other atom, so a vacancy's is shared among its neighbours. The parts by angular momentum are those within its PAW sphere, which misses much of a diffuse orbital and can take in some of a neighbour's. Places are in Å from the defect's middle. They and the axes are in the Cartesian frame of the primitive cell below. A small v is a vacancy.", "notes": ["Spin lies in the d shell of Ru. Except in high-spin d⁵ and octahedral d³, the missing orbital term can change its couplings by up to a factor of three, or even their sign.", "A list of an atom's neighbours stops at twelve, so more can lie within its range of lengths.", "The quadrupole coupling of Ru may be somewhat off, through its PAW file.", "In the search for starts, HSE06's perfect cell of this host gained energy by distorting, so some of the distortion here may be the host's own."], "structure_in_HSE06": {"in_words": "One Ru lies on a 6-fold site of Ti, with 6 O at 1.90 to 2.01 Å.", "atoms_as_element_x_y_z_spin": ["Ru 0.00 0.00 0.00 1.45", "O -1.40 -1.28 -0.07 0.20", "O 1.44 1.30 0.03 0.14", "O 0.00 -0.04 1.99 0.04", "O -1.32 1.49 0.02 0.04", "O 1.35 -1.47 -0.03 0.03", "O 0.03 0.06 -2.01 0.03", "Sr 2.75 -0.01 -1.93 0.00", "Sr -0.03 2.76 -1.92 0.00", "Sr -0.02 -2.77 -1.93 0.00", "Sr 2.73 -0.01 1.99 0.00", "Sr -0.03 2.74 1.98 0.00", "Sr -2.80 0.00 -1.92 0.00", "Sr -0.03 -2.76 1.98 0.00", "Sr -2.78 -0.01 1.97 0.00"]}, "spin_on_all_atoms_by_element": {"HSE06": {"O": 0.53, "Ru": 1.45, "Sr": 0.0, "Ti": 0.01}, "DD-PBE0": {"O": 0.57, "Ru": 1.41, "Sr": 0.01, "Ti": 0.02}, "r²SCAN": {"O": 0.61, "Ru": 1.38, "Sr": 0.01, "Ti": 0.01}, "PBEsol": {"O": 0.69, "Ru": 1.24, "Sr": 0.02, "Ti": 0.04}}, "isotopes": {"¹⁰¹Ru": {"I": "5/2", "γ/2π_MHz/T": -2.195, "Q_barn": 0.46, "natural_abundance_percent": 17.06, "tests_on_radicals": {"with pure d spin": {"all_electron_a_in_HSE06_MHz": 149, "VASP's_error_percent": {"HSE06": 1, "r²SCAN": 4, "PBEsol": 0}}}}, "¹⁷O": {"I": "5/2", "γ/2π_MHz/T": -5.774, "Q_barn": -0.0256, "natural_abundance_percent": 0.038, "tests_on_radicals": {"with s-like spin": {"all_electron_a_in_HSE06_MHz": -275, "VASP's_error_percent": {"HSE06": 3, "r²SCAN": 15, "PBEsol": 6}}, "with pure p spin": {"all_electron_a_in_HSE06_MHz": -58.8, "VASP's_error_percent": {"HSE06": 5, "r²SCAN": 69, "PBEsol": 19}}, "VASP's_error_in_b_in_HSE06_percent": 2}}, "⁴⁷Ti": {"I": "5/2", "γ/2π_MHz/T": -2.404, "Q_barn": 0.302, "natural_abundance_percent": 7.44, "tests_on_radicals": {"with pure d spin": {"all_electron_a_in_HSE06_MHz": 54.8, "VASP's_error_percent": {"HSE06": 21, "r²SCAN": -7}}, "with s-like spin": {"all_electron_a_in_HSE06_MHz": -40.1, "VASP's_error_percent": {"HSE06": -18, "r²SCAN": 28, "PBEsol": -20}}, "VASP's_error_in_b_in_HSE06_percent": 6}}, "⁸⁷Sr": {"I": "9/2", "γ/2π_MHz/T": -1.851, "Q_barn": 0.305, "natural_abundance_percent": 7.0, "tests_on_radicals": {"with s-like spin": {"all_electron_a_in_HSE06_MHz": -405, "VASP's_error_percent": {"HSE06": -2, "r²SCAN": 24, "PBEsol": -1}}, "VASP's_error_in_b_in_HSE06_percent": 8}}}, "about_the_shells": "No symmetry was imposed on the runs. The approximate point group has those of the crystal's operations that keep the nearby atoms within 0.07 Å (0.2 Å in a flexible network, if its bonds match), and the main spins and their couplings within 15%, in HSE06 or on a mesh if one was run. Spins and tensors are averaged over it, since the supercell and its k-point often have less symmetry than the defect. Where they split like nuclei by more than that, the group found is too low. A shell is the nuclei of one element that lie about as far from the defect's middle and whose principal values match within about 5% of the largest, by symmetry or by chance. Its values are their mean, and its place, neighbours and axis are those of one of them. Only the defect's own atoms, those with the most spin and the most strongly coupled are given, and none that lies nearly as close to the defect's image in the next cell. The values are for one frozen structure, whose spin can be gathered on fewer atoms than ESR finds. A real centre that hops or tunnels between like distortions shows their average, and one on another of the host's sites may differ.", "approximate_point_group": "C1", "shells": [{"nucleus": "¹⁰¹Ru", "count": 1, "role": "the defect's own and the one with the most spin in HSE06", "place_Å": "0.00 0.00 0.00", "neighbours": "6 O at 1.90 to 2.01 Å", "spin_on_each_atom": {"HSE06": 1.452, "DD-PBE0": 1.41, "r²SCAN": 1.381, "PBEsol": 1.243}, "spin_in_its_sphere_in_HSE06": {"s": 0.006, "p": 0.004, "d": 1.428}, "isotropic_a_MHz": {"HSE06": 72.6, "DD-PBE0": 68.9, "r²SCAN": 72.0, "PBEsol": 45.5}, "core's_part_of_a_in_HSE06_MHz": 20.6, "axial_b_MHz": {"HSE06": -17.9, "DD-PBE0": -17.2, "r²SCAN": -15.2, "PBEsol": -14.6}, "principal_values_in_HSE06_MHz": [90.5, 90.5, 36.9], "axis_of_b_in_HSE06": "0.74 0.67 0.03", "quadrupole_coupling_eQVzz/h_MHz": {"HSE06": 119, "DD-PBE0": 111, "r²SCAN": 92.7, "PBEsol": 75.2}, "η_in_HSE06": 0.03}, {"nucleus": "¹⁷O", "count": 1, "place_Å": "-1.40 -1.28 -0.07", "from_the_nearest_atom_with_the_most_spin_Å": 1.9, "neighbours": "1 Ru at 1.90 Å, 1 Ti at 2.07 Å and 3 Sr at 2.65 to 2.77 Å", "spin_on_each_atom": {"HSE06": 0.196, "DD-PBE0": 0.204, "r²SCAN": 0.211, "PBEsol": 0.227}, "spin_in_its_sphere_in_HSE06": {"s": 0.003, "p": 0.147}, "isotropic_a_MHz": {"HSE06": -6.57, "DD-PBE0": -5.32, "r²SCAN": -12.5, "PBEsol": -2.41}, "core's_part_of_a_in_HSE06_MHz": 12.8, "axial_b_MHz": {"HSE06": 8.2, "DD-PBE0": 8.33, "r²SCAN": 8.09, "PBEsol": 8.56}, "principal_values_in_HSE06_MHz": [-15.3, -14.2, 9.83], "axis_of_b_in_HSE06": "0.73 0.68 0.10", "quadrupole_coupling_eQVzz/h_MHz": {"HSE06": -3.56, "DD-PBE0": -3.4, "r²SCAN": -3.32, "PBEsol": -2.89}, "η_in_HSE06": 0.03}, {"nucleus": "¹⁷O", "count": 1, "place_Å": "1.44 1.30 0.03", "from_the_nearest_atom_with_the_most_spin_Å": 1.94, "neighbours": "1 Ru at 1.94 Å, 1 Ti at 1.99 Å and 2 Sr at 2.68 to 2.69 Å", "spin_on_each_atom": {"HSE06": 0.143, "DD-PBE0": 0.148, "r²SCAN": 0.154, "PBEsol": 0.164}, "spin_in_its_sphere_in_HSE06": {"s": 0.002, "p": 0.101}, "isotropic_a_MHz": {"HSE06": -3.83, "DD-PBE0": -2.95, "r²SCAN": -8.61, "PBEsol": -0.82}, "core's_part_of_a_in_HSE06_MHz": 8.86, "axial_b_MHz": {"HSE06": 5.82, "DD-PBE0": 5.88, "r²SCAN": 5.7, "PBEsol": 5.97}, "principal_values_in_HSE06_MHz": [-9.93, -9.37, 7.8], "axis_of_b_in_HSE06": "0.76 0.65 -0.05", "quadrupole_coupling_eQVzz/h_MHz": {"HSE06": -3.4, "DD-PBE0": -3.24, "r²SCAN": -3.14, "PBEsol": -2.76}, "η_in_HSE06": 0.02}, {"nucleus": "¹⁷O", "count": 1, "place_Å": "0.00 -0.04 1.99", "from_the_nearest_atom_with_the_most_spin_Å": 1.99, "neighbours": "1 Ti at 1.94 Å, 1 Ru at 1.99 Å and 4 Sr at 2.72 to 2.78 Å", "spin_on_each_atom": {"HSE06": 0.043, "DD-PBE0": 0.047, "r²SCAN": 0.051, "PBEsol": 0.059}, "spin_in_its_sphere_in_HSE06": {"p": 0.027}, "isotropic_a_MHz": {"HSE06": -0.54, "DD-PBE0": -0.55, "r²SCAN": -2.95, "PBEsol": -0.34}, "core's_part_of_a_in_HSE06_MHz": 2.44, "axial_b_MHz": {"HSE06": -4.13, "DD-PBE0": -4.19, "r²SCAN": -4.17, "PBEsol": -4.3}, "principal_values_in_HSE06_MHz": [-8.8, 4.49, 2.68], "axis_of_b_in_HSE06": "0.76 0.65 -0.04", "quadrupole_coupling_eQVzz/h_MHz": {"HSE06": -4.28, "DD-PBE0": -4.15, "r²SCAN": -4.05, "PBEsol": -3.76}, "η_in_HSE06": 0.28}, {"nucleus": "¹⁷O", "count": 1, "place_Å": "-1.32 1.49 0.02", "from_the_nearest_atom_with_the_most_spin_Å": 1.99, "neighbours": "1 Ti at 1.92 Å, 1 Ru at 1.99 Å and 2 Sr at 2.66 Å", "spin_on_each_atom": {"HSE06": 0.035, "DD-PBE0": 0.038, "r²SCAN": 0.042, "PBEsol": 0.048}, "spin_in_its_sphere_in_HSE06": {"p": 0.021}, "isotropic_a_MHz": {"HSE06": -0.11, "DD-PBE0": -0.15, "r²SCAN": -2.22, "PBEsol": -0.03}, "core's_part_of_a_in_HSE06_MHz": 1.88, "axial_b_MHz": {"HSE06": -3.45, "DD-PBE0": -3.46, "r²SCAN": -3.41, "PBEsol": -3.42}, "principal_values_in_HSE06_MHz": [-7.02, 4.12, 2.56], "axis_of_b_in_HSE06": "0.79 0.61 0.05", "quadrupole_coupling_eQVzz/h_MHz": {"HSE06": -4.17, "DD-PBE0": -4.05, "r²SCAN": -3.95, "PBEsol": -3.69}, "η_in_HSE06": 0.24}, {"nucleus": "¹⁷O", "count": 1, "place_Å": "1.35 -1.47 -0.03", "from_the_nearest_atom_with_the_most_spin_Å": 2.0, "neighbours": "1 Ti at 1.89 Å, 1 Ru at 2.00 Å and 3 Sr at 2.68 to 2.78 Å", "spin_on_each_atom": {"HSE06": 0.031, "DD-PBE0": 0.033, "r²SCAN": 0.036, "PBEsol": 0.04}, "spin_in_its_sphere_in_HSE06": {"p": 0.017}, "isotropic_a_MHz": {"HSE06": 0.34, "DD-PBE0": 0.26, "r²SCAN": -1.64, "PBEsol": 0.32}, "core's_part_of_a_in_HSE06_MHz": 1.51, "axial_b_MHz": {"HSE06": -2.87, "DD-PBE0": -2.85, "r²SCAN": -2.79, "PBEsol": -2.73}, "principal_values_in_HSE06_MHz": [-5.41, 3.86, 2.55], "axis_of_b_in_HSE06": "0.68 0.73 0.05", "quadrupole_coupling_eQVzz/h_MHz": {"HSE06": -3.83, "DD-PBE0": -3.71, "r²SCAN": -3.62, "PBEsol": -3.37}, "η_in_HSE06": 0.21}, {"nucleus": "⁴⁷Ti", "count": 1, "place_Å": "2.76 2.79 0.05", "from_the_nearest_atom_with_the_most_spin_Å": 3.92, "neighbours": "6 O at 1.87 to 2.04 Å", "spin_on_each_atom": {"HSE06": 0.006, "DD-PBE0": 0.008, "r²SCAN": 0.011, "PBEsol": 0.018}, "spin_in_its_sphere_in_HSE06": {"p": -0.001, "d": 0.005}, "isotropic_a_MHz": {"HSE06": 0.9, "DD-PBE0": 0.9, "r²SCAN": 1.02, "PBEsol": 1.06}, "core's_part_of_a_in_HSE06_MHz": 0.14, "axial_b_MHz": {"HSE06": -0.04, "DD-PBE0": -0.06, "r²SCAN": -0.08, "PBEsol": -0.1}, "principal_values_in_HSE06_MHz": [0.96, 0.92, 0.81], "quadrupole_coupling_eQVzz/h_MHz": {"HSE06": 11.1, "DD-PBE0": 11.4, "r²SCAN": 11.6, "PBEsol": 12.6}, "η_in_HSE06": 0.44}, {"nucleus": "⁸⁷Sr", "count": 1, "place_Å": "-2.80 0.00 -1.92", "from_the_nearest_atom_with_the_most_spin_Å": 3.39, "neighbours": "12 O at 2.65 to 2.87 Å", "spin_on_each_atom": {"HSE06": 0.001, "DD-PBE0": 0.001, "r²SCAN": 0.002, "PBEsol": 0.003}, "isotropic_a_MHz": {"HSE06": -0.34, "DD-PBE0": -0.44, "r²SCAN": -0.69, "PBEsol": -0.69}, "axial_b_MHz": {"HSE06": -0.11, "DD-PBE0": -0.12, "r²SCAN": -0.12, "PBEsol": -0.17}, "principal_values_in_HSE06_MHz": [-0.56, -0.25, -0.21], "axis_of_b_in_HSE06": "0.69 -0.38 0.61", "quadrupole_coupling_eQVzz/h_MHz": {"HSE06": 2.99, "DD-PBE0": 2.84, "r²SCAN": 2.84, "PBEsol": 2.43}, "η_in_HSE06": 0.91}], "agreement_between_methods": {"about": "Each is against HSE06. The overlap is 1 − Σ|s − s′|/Σ(|s| + |s′|) over all atoms, and is 1 where their spins are the same. The counts and the mean are over the shells above that have a principal value of 5 MHz or more in HSE06, and the mean is of the changes' sizes, in the principal value whose axis lies nearest to that of HSE06's largest.", "DD-PBE0": {"overlap_of_the_atoms'_spins": 0.98, "shells_with_the_same_sign_of_a": "6 of 6", "same_strongest_shell": true, "mean_change_in_the_largest_principal_value_percent": 4}, "r²SCAN": {"overlap_of_the_atoms'_spins": 0.95, "shells_with_the_same_sign_of_a": "5 of 6", "same_strongest_shell": true, "mean_change_in_the_largest_principal_value_percent": 30}, "PBEsol": {"overlap_of_the_atoms'_spins": 0.89, "shells_with_the_same_sign_of_a": "6 of 6", "same_strongest_shell": true, "mean_change_in_the_largest_principal_value_percent": 16}}, "host_crystal": {"space_group": "I4/mcm", "primitive_cell_Å": ["-5.5178 0.0000 0.0000", "0.0000 -5.5178 0.0000", "2.7589 2.7589 3.9129"], "supercell_matrix": [[-2, 1, 0], [-1, -1, 1], [2, 1, 3]], "nearest_image_Å": 12.3}, "run_times": ["a rough start in PBEsol or PBEsol+U, an HSE06 relaxation, and the couplings in HSE06 and then in the three other methods, in VASP (130 atoms): 8,344 s on 16 vCPUs (AMD EPYC)."]}